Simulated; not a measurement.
{"guest": "Zn", "face": "Ir(111)", "about": "Zn in place of Ir, from the face inwards. That bears on whether it gathers at the face of a growing film of Ir, or is buried in it. The face was cut from the crystal with a = 3.86 Å.", "method": "Plane-wave PAW DFT in VASP 6.6.1, with its usual datasets at 450 eV. rev-vdW-DF2 made the structures, from the proposals of the learned potential PET-MAD. RPBE, BEEF-vdW and r²SCAN+rVV10 are single points on those, with all lengths scaled to each one's own lattice. The face is an ideal one, in a small cell with no other defect, and energies are electronic unless they say otherwise. The slab is Ir54, 11.1 Å thick with its lowest 18 atoms held, in a cell of 0.58 nm² by 24.6 Å. Its k-mesh is 3×3 for structures and 4×4 shifted for energies, which are extrapolated from a Gaussian smearing of 0.2 eV, and have a dipole correction. The slab's runs have no spin, and each state was tested for a magnet from one start in rev-vdW-DF2. Against rev-vdW-DF2's, lengths are +0.7% in RPBE, +0.6% in BEEF-vdW, -0.4% in r²SCAN+rVV10. The guest is counted from solid Zn, and the atom that it replaces from solid Ir.", "search": "One Ir atom was replaced in each of 3 of its planes. At each site, PET-MAD relaxed 32 starts up to 1.5 Å off the site, and DFT the lowest one or two that stayed within 2.4 Å of it and left the other atoms on theirs. Any structure in which whole planes of the film had slid was set aside, even if lower, since these values are for the unfaulted film. The guest may be lower between the atoms, on top of the face, or where a neighbour has filled the site, none of which is sought here, and nor is any barrier.", "known_errors": ["Our check against measurements, mostly quoted ones, had only lone atoms in pure metals, with no halogen and only two on a lattice site. It added the interstitials' zero-point energies. For the deepest H's energy against the enthalpy of solution in the bulk, in 14 cases (H), rev-vdW-DF2 was off by a mean 0.11 eV (24% of their mean size), and by 21% in the changes between them, which met our mark. The first figure is 42% in RPBE, 52% in BEEF-vdW and 23% in r²SCAN+rVV10. For the face's state against the deepest, beside the enthalpy of segregation, in 15 cases (C, S, Si and H), rev-vdW-DF2 was off by a mean 0.29 eV (23% of their mean size), and by 56% in the changes between them, which missed our mark. The first figure is 25% in RPBE, 25% in BEEF-vdW and 30% in r²SCAN+rVV10. Those on a lattice site were off by 0.70 eV (50%) and 0.75 eV (79%), against measurements that we had marked beforehand as weak.", "In random samples, the differences between a case's states and tops moved by a mean 0.01 eV (1% of their mean size) and at most 0.10 eV, in 174 cases, with two more k-points each way in rev-vdW-DF2. Lone atoms' formation energies then moved by a mean 0.01 eV (1% of their mean size) and at most 0.14 eV, in 171 cases. The Bader charges' grid wasn't tested.", "Our DFT code, a second code with its own datasets, differed on the energies between states and tops by a mean 0.02 eV (1% of their mean size) and at most 0.14 eV, in 122 cases, and in r²SCAN+rVV10 by a mean 0.02 eV (1% of their mean size) and at most 0.15 eV, in 122 cases. It didn't repeat the formation energies.", "On lattice sites, a larger slab moved those differences in rev-vdW-DF2 by a mean 0.11 eV (13% of their mean size) and at most 0.53 eV, in 18 cases, and the formation energies by a mean 0.09 eV (5% of their mean size) and at most 0.59 eV, in 20 cases.", "Between the atoms, a larger slab moved those differences in rev-vdW-DF2 by a mean 0.08 eV (4% of their mean size) and at most 0.37 eV, in 9 cases, and the formation energies by a mean 0.05 eV (4% of their mean size) and at most 0.20 eV, in 9 cases.", "With three times the starts, on the same potential, 1 of 119 states and 1 of 15 tops were new or over 0.05 eV lower."], "sites": [{"site_under_the_outermost_atoms_Å": 0.0, "the_guest_lies": "in the site", "formation_energy_eV": {"rev-vdW-DF2": -0.77, "RPBE": -0.71, "BEEF-vdW": -0.76, "r²SCAN+rVV10": -0.82, "range": "0.11 eV, 14% of their mean size", "signs": "agree"}, "energy_over_that_at_4.4_Å_eV": {"rev-vdW-DF2": -0.96, "RPBE": -0.86, "BEEF-vdW": -0.91, "r²SCAN+rVV10": -0.88, "range": "0.10 eV, 11% of their mean size", "signs": "agree"}, "in_rev-vdW-DF2": {"move_off_the_site_Å": 0.26, "height_over_the_clean_face's_outermost_atoms_Å": 0.26, "nearest_neighbours_Å": {"Ir": [2.78, 2.78, 2.78, 2.78, 2.78, 2.78, 2.89, 2.89, 2.89]}, "bader_charge_e": 0.49, "largest_move_of_a_film_atom_Å": 0.04, "it_and_its_neighbours_Å": "Zn 0.00 0.00 0.26; Ir -1.39 -2.39 -0.01; Ir 1.38 2.40 -0.01; Ir -1.38 2.40 -0.01; Ir 1.39 -2.39 -0.01; Ir -2.76 -0.01 -0.01; Ir 2.76 -0.01 -0.01; Ir 0.00 -1.55 -2.18; Ir 1.35 0.78 -2.18; Ir -1.35 0.78 -2.18"}}, {"site_under_the_outermost_atoms_Å": 2.2, "the_guest_lies": "in the site", "formation_energy_eV": {"rev-vdW-DF2": -0.2, "RPBE": -0.24, "BEEF-vdW": -0.26, "r²SCAN+rVV10": -0.43, "range": "0.23 eV, 81% of their mean size", "signs": "agree"}, "energy_over_that_at_4.4_Å_eV": {"rev-vdW-DF2": -0.39, "RPBE": -0.39, "BEEF-vdW": -0.4, "r²SCAN+rVV10": -0.48, "range": "0.09 eV, 22% of their mean size", "signs": "agree"}, "in_rev-vdW-DF2": {"move_off_the_site_Å": 0.04, "height_over_the_clean_face's_outermost_atoms_Å": -2.22, "nearest_neighbours_Å": {"Ir": [2.69, 2.69, 2.7, 2.7, 2.7, 2.7, 2.73, 2.73, 2.73, 2.73, 2.73, 2.73]}, "bader_charge_e": 0.64, "largest_move_of_a_film_atom_Å": 0.03, "it_and_its_neighbours_Å": "Zn 0.00 0.00 -2.22; Ir 1.35 -0.78 -0.02; Ir -1.35 -0.78 -0.02; Ir 0.00 1.56 -0.02; Ir -1.37 0.79 -4.41; Ir 1.37 0.79 -4.41; Ir 0.00 -1.59 -4.41; Ir 2.73 0.00 -2.18; Ir 1.37 2.36 -2.18; Ir -1.37 2.36 -2.18; Ir 1.36 -2.36 -2.18; Ir -1.36 -2.36 -2.18; Ir -2.73 0.00 -2.18"}}, {"site_under_the_outermost_atoms_Å": 4.4, "the_guest_lies": "in the site", "formation_energy_eV": {"rev-vdW-DF2": 0.19, "RPBE": 0.15, "BEEF-vdW": 0.15, "r²SCAN+rVV10": 0.05, "range": "0.14 eV, 104% of their mean size", "signs": "agree"}, "in_rev-vdW-DF2": {"move_off_the_site_Å": 0.01, "height_over_the_clean_face's_outermost_atoms_Å": -4.41, "nearest_neighbours_Å": {"Ir": [2.74, 2.74, 2.74, 2.74, 2.74, 2.74, 2.74, 2.74, 2.74, 2.74, 2.74, 2.74]}, "bader_charge_e": 0.59, "largest_move_of_a_film_atom_Å": 0.02, "it_and_its_neighbours_Å": "Zn 0.00 0.00 -4.41; Ir 0.00 -1.58 -6.64; Ir -1.37 0.79 -6.64; Ir 1.37 0.79 -6.64; Ir 1.36 -0.78 -2.16; Ir -1.36 -0.78 -2.16; Ir 0.00 1.57 -2.16; Ir -1.37 2.37 -4.40; Ir 1.37 2.37 -4.40; Ir -1.37 -2.37 -4.40; Ir 2.74 0.00 -4.40; Ir -2.74 0.00 -4.40; Ir 1.37 -2.37 -4.40"}}], "run_times": ["rev-vdW-DF2 single points on a crystal at several volumes in VASP, 2 runs (1 to 2 atoms): 359 to 471 s each on 16 vCPUs (AMD EPYC).", "RPBE single points on a crystal at several volumes in VASP, 2 runs (1 to 2 atoms): 35 to 47 s each on 16 vCPUs (AMD EPYC).", "BEEF-vdW single points on a crystal at several volumes in VASP, 2 runs (1 to 2 atoms): 226 to 263 s each on 16 vCPUs (Intel Xeon).", "r²SCAN+rVV10 single points on a crystal at several volumes in VASP, 2 runs (1 to 2 atoms): 80 to 166 s each on 16 vCPUs (AMD EPYC).", "a search with the learned potential PET-MAD, 4 runs (54 atoms): 40 to 49 s each on 16 vCPUs (AMD EPYC).", "rev-vdW-DF2 relaxation of a slab in VASP, with the learned potential PET-MAD choosing the steps, 5 runs (54 atoms): 617 to 1,068 s each on 16 vCPUs (AMD EPYC, Intel Xeon).", "rev-vdW-DF2 single point on a slab in VASP, with Bader's charges by critic2, 4 runs (54 atoms): 440 to 515 s each on 16 vCPUs (AMD EPYC, Intel Xeon).", "RPBE, BEEF-vdW and r²SCAN+rVV10 single points on a slab in VASP, 4 runs (54 atoms): 1,674 to 3,530 s each on 16 vCPUs (AMD EPYC, Intel Xeon).", "rev-vdW-DF2 test for spin in VASP, 4 runs (54 atoms): 1,408 to 2,048 s each on 16 vCPUs (AMD EPYC, Intel Xeon)."]}